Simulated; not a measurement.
{"formula": "Hf2V2O8(SO4)", "space_group": "Cc", "property": "refractive index and optical absorption", "method": {"name": "r²SCAN by independent particles, moved to HSE06's gap, without excitons, local fields, phonons or spin–orbit coupling", "program": "dft", "known_error": "In our tests on 54 crystals with direct gaps over 1.2 eV, it missed the refractive index measured below the gap by 3% on average, while Abbe numbers were about a quarter too high, and absorption near the edge was often only half the measured."}, "notes": ["The onsets share the error of HSE06's gap. In our tests on 35 oxides of early transition metals to which it gave over 4 eV, HSE06's gap was always wider than the measured one, mostly an edge of absorption, by 1.0 eV on average.", "Coordinates of k are in the reciprocal axes of the conventional cell.", "The remaining notes are on the crystal's structure and ground state.", "In our tests on thirteen oxides of pentavalent V, the gap in r²SCAN was from 13% narrower than the measured one to 30% wider, and more often wider."], "structure": {"cell": {"a": 15.86, "b": 9.116, "c": 9.53, "beta": 124.81}, "sites": [["Hf", "4a", 0, 0.2456, 0], ["Hf", "4a", 0.2198, 0.2494, 0.6469], ["V", "4a", 0.1067, 0.4635, 0.8246], ["V", "4a", 0.2494, 0.1043, 0.3223], ["S", "4a", 0.4705, 0.3866, 0.8273], ["O", "4a", 0.0263, 0.3563, 0.8482], ["O", "4a", 0.0369, 0.4168, 0.1585], ["O", "4a", 0.0588, 0.1818, 0.4835], ["O", "4a", 0.1437, 0.1591, 0.1342], ["O", "4a", 0.1795, 0.3561, 0.7879], ["O", "4a", 0.1853, 0.4374, 0.5039], ["O", "4a", 0.2311, 0.1301, 0.4796], ["O", "4a", 0.2688, 0.0772, 0.8088], ["O", "4a", 0.3491, 0.2103, 0.3621], ["O", "4a", 0.3765, 0.309, 0.7848], ["O", "4a", 0.461, 0.4584, 0.3587], ["O", "4a", 0.4809, 0.3761, 0.6843]], "relaxed_in": "r²SCAN", "starting_structure": "a guess, made by putting other elements into another crystal's structure, and relaxing or resizing it with learned potentials"}, "values": {"refractive_index_at_long_wavelengths": 1.82, "electronic_permittivity": 3.31, "refractive_index_at_589_nm": 1.87, "refractive_index_at_589_nm_by_polarisation": {"at 46° from a": 1.84, "along b": 1.88, "at 11° from c": 1.88}, "birefringence_at_long_wavelengths": 0.029, "birefringence_at_589_nm": 0.033, "abbe_number": 25, "onset_of_direct_absorption_at_1_per_μm_eV": 4.8, "onset_above_band_gap_eV": 0.21, "onset_of_direct_absorption_at_10_per_μm_eV": 4.96, "direct_absorption_at_589_nm_per_μm": 0, "efficiency_of_an_ideal_solar_cell_0.5_μm_thick_by_direct_absorption_percent": 0.0}, "ground_state": {"method": "r²SCAN", "program": "dft", "energy_above_hull_meV_per_atom": 0, "magnetic_order": "none"}, "notes_on_the_results": {"notes": ["Every transition is moved up by 1.14 eV, which makes the least direct gap 4.67 eV, as in HSE06. The band gap in HSE06 is 4.59 eV, and without phonons nothing is absorbed between the two.", "The transition across r²SCAN's least direct gap, at a point near k = (0.08, 0.61, 0), is weak: its Kane energy 2|p|²/m is 0.06 eV, as a mean over polarisations. The first transition at that point whose mean Kane energy is 1 eV or more lies 0.84 eV higher.", "Some polarisation reaches 1 per μm at 4.67 eV, and at 4.84 eV all of them do, a spread of 0.17 eV. The first polarisation lies at 6° from c and the last perpendicular to the bc plane, 84° apart. In between, the strongest absorption falls back to 1.4 per μm, at 4.78 eV.", "Up to 12 eV, the mean ε₂, smoothed by 0.1 eV, has peaks of 4.1 at 5.5 eV, 4.1 at 6.7 eV and 3.6 at 8.8 eV."]}, "run_times": {"this_property": ["HSE06 single point with band energies (34 atoms, 2×2×2 k-mesh, bands at 2 k-points): 42 s on 16 vCPUs (AMD EPYC).", "r²SCAN single point with independent-particle optics (34 atoms, 3×3×3 k-mesh, 310 bands, k·p interpolation between the k-points): 64 s on 16 vCPUs (AMD EPYC).", "r²SCAN single point with independent-particle optics (34 atoms, 3×3×3 k-mesh, 1 k-point for the optics, 103 empty bands): 49 s on 16 vCPUs (AMD EPYC).", "Together these used 41 vCPU-minutes."]}}